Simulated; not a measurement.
{"formula": "DyTl3", "space_group": "Pm-3m", "property": "Bader charges", "method": {"name": "r²SCAN, with Bader's analysis of the density", "program": "our DFT code", "known_error": "In our tests on ten compounds of lanthanides with 4f in the core, our DFT code's charge on the lanthanide was 0.03 to 0.08 e higher than VASP's, and no other element's differed by more."}, "notes": ["A Bader charge is not an oxidation state: in a salt it's usually smaller, and in an alloy it also counts how the atoms share the space.", "Our own script averages the atoms' charges, and gives any maximum of the density on a bond between two like atoms of a non-metal or metalloid to those atoms.", "Electrons between the atoms, as in an electride, count as an atom's unless the density has a maximum there.", "The values leave out spin–orbit coupling.", "The remaining notes are on the crystal's structure and ground state.", "Dy is calculated as trivalent, with its 4f electrons held in the core, so their moment and levels are left out. Its PAW file is pslibrary's, regenerated with an added f projector that was set by agreement with VASP.", "The ground state's values with spin–orbit coupling are our DFT code's without it, plus the changes that VASP finds in r²SCAN, since our DFT code can't add it with our PAW files that hold 4f electrons in the core."], "caution": "The crystal's structure or ground state is in some doubt; see the notes after the results.", "structure": {"cell": {"a": 4.717}, "sites": [["Dy", "1a", 0, 0, 0], ["Tl", "3c", 0, 0.5, 0.5]], "relaxed_in": "r²SCAN", "starting_structure": "a calculated one from the Materials Project"}, "values": {"mean_charges_e": {"Dy": 1.46, "Tl": -0.49}, "mean_basin_volumes_Å3": {"Dy": 19.2, "Tl": 28.6}}, "ground_state": {"method": "r²SCAN", "program": "our DFT code", "energy_above_hull_meV_per_atom": 0, "magnetic_order_without_4f_moments": "none"}, "notes_on_the_results": {"notes": ["The remaining notes are on the crystal's structure and ground state.", "Learned potentials relaxed some other structures of this formula and put them higher, and DFT didn't calculate them, so one may still be lower."]}, "run_times": {"this_property": ["Our DFT code, r²SCAN single point with Bader charges (4 atoms, 2,048 k-points): 9 s on 4 vCPUs (AMD EPYC)."]}}